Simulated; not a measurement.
{"property": "XPS core-level shifts at a defect", "host": "crystalline InGaZnO₄, with Ga and Zn ordered in rows", "formula": "InGaZnO4", "space_group": "P2/m", "defect": "a vacancy of In next to an interstitial H", "symbol": "v_In–H_i(-2)", "charge": -2, "series": ["Core-level shifts of the host's atoms around an interstitial guest next to a vacancy of In in crystalline InGaZnO₄, with Ga and Zn ordered in rows"], "method": "Every value is calculated by DFT, and not measured, in the plane-wave PAW program VASP 6.6.1. The cell has 168 sites, on a lattice from r²SCAN in our DFT code, with one mean-value k-point, a cutoff of 410 eV, a finer grid for the density than usual and the PAW files Ga_d_GW, H, In_d, O and Zn. The start is the lowest state of this charge in an earlier search of many sites, shapes and spins, in r²SCAN and HSE06. Its relaxation is in the meta-GGA r²SCAN, as a closed shell. That state's bonds, charges and core levels are used to choose at most three atoms, within 5.5 Å of the defect. On that structure, r²SCAN, the screened hybrid HSE06 and the GGA PBEsol give each one's binding energy as the difference of two total energies (ΔSCF), without and with a whole core hole. Its electron leaves the cell, the valence electrons relax, and the atoms and the other core electrons are held. The hole has no spin, and there is no spin–orbit coupling. Such an energy holds a constant of the PAW file, so only its shift is given, from a reference in the same supercell. Our own code aligns each cell with the perfect one by its far atoms' core levels, and takes out the potential of a charged defect's images, as Kumagai and Oba's point charges (Phys. Rev. B 89, 195205) in the crystal's calculated static permittivity. Bader charges are from critic2, with the smooth valence density summed in the whole density's basins, so they can differ from all-electron ones. The warm-ups start from neutral atoms' density, which in a charged cell draws a harmless warning from VASP's mixer (BRMIX).", "definitions": "A positive shift is to a higher binding energy. It's that between two peaks of one sample, with one Fermi level, in the limit of few defects. A defect that moves the Fermi level also moves all the peaks together, which isn't counted. A charged defect's own potential is counted, with no screening by free carriers or by a nearby defect of the other sign. The initial-state part is from the Kohn–Sham core level in the ground state, and the screening part is the rest, which is negative where the electrons screen the hole better than at the reference. The final state is the one that an SCF with a closed shell reached, and there are no satellites, widths or intensities. Few atoms lie beside a dilute defect, so a shift doesn't show that its peak could be seen. A small v is a vacancy.", "lab_check": "This method missed its lab check, whose mark was a mean miss of 25%. On 36 shifts of a host's atom with one or two known bonds changed, r²SCAN's mean miss was 0.63 eV, or 56% of the measured shifts' mean size (59% in HSE06 and 52% in PBEsol). Of the 34 that were measured at 0.3 eV or more, it gave 33 the right sign and 1 almost no shift, but it gave the smaller shift of Si–H in silicon the wrong sign. All are lines of O, C, Si, Ge or As, so no metal's line was checked, and none was measured at a lone defect in a bulk crystal. They are of the same bond at a surface, at an interface or in a film, where its strain, screening and charge differ. Our shift was too large in 13 of the 14 where our defect was charged (mostly O–H), and too small in 15 of the 22 where it was neutral. On 6 shifts between two forms of a guest, mostly in heavily doped or implanted samples, r²SCAN's mean miss was 2.55 eV (89%), with every sign right. Most of that miss is from two shifts in SiO₂ between forms of opposite charge, which it made about 2.5 times too large.", "known_error": "In our tests in r²SCAN, a cell about twice as large moved 35 shifts at 16 charged defects by a mean 0.02 eV (1.5% of their mean size) and at most 0.08, and 12 shifts at 6 neutral ones by a mean 0.04 eV (6%) and at most 0.15, at a deep defect in silicon. A cutoff of 600 eV with harder PAW files for the light elements moved 20 shifts by a mean 0.01 eV (0.7%). Like atoms' core levels in the perfect cells differ by up to 0.04 eV, and mostly by under 0.01, so a shift of under 0.1 eV means little. Searching 61 defects again, with three times the random moves, found a lower state at 7 of their 183 stable charges (4%).", "notes": ["H has no core level."], "lines": [{"line": "O 1s", "atom": "O2", "which": "an O that is bonded to H, and is on or near a site of its own, 1.0 Å from the nearest part of the defect", "neighbours_in_r²SCAN": "1 H at 0.98 Å, 1 Zn at 2.03 Å and 2 In at 2.23 Å", "Bader_charge_in_r²SCAN_e": -1.3, "against": "the line of O on the same kind of site in the perfect crystal", "shift_eV": {"r²SCAN": 1.23, "HSE06": 1.24, "PBEsol": 1.06}, "shift_from_the_mean_line_of_all_its_sites_eV": {"r²SCAN": 0.99, "HSE06": 1.0, "PBEsol": 0.83}, "agreement_between_methods": "The three methods agree on the sign. They span 0.18 eV, or 15% of their mean size.", "parts_in_r²SCAN_eV": {"initial_state": 0.41, "screening": 0.82}, "alignment_and_images_included_in_r²SCAN_eV": -0.66, "reference_sites_in_r²SCAN": [{"share": 0.25, "neighbours": "2 Ga at 1.88 to 2.15 Å and 2 Zn at 1.97 to 1.98 Å", "Bader_charge_e": -1.3, "shift_from_the_mean_eV": 0.07}, {"share": 0.25, "neighbours": "2 Ga at 1.89 to 1.90 Å and 2 Zn at 1.99 to 2.34 Å", "Bader_charge_e": -1.3, "shift_from_the_mean_eV": 0.27}, {"is_this_atom's": true, "share": 0.25, "neighbours": "1 Zn at 1.98 Å and 3 In at 2.15 to 2.17 Å", "Bader_charge_e": -1.28, "shift_from_the_mean_eV": -0.24}, {"share": 0.25, "neighbours": "1 Ga at 1.94 Å and 3 In at 2.21 to 2.23 Å", "Bader_charge_e": -1.3, "shift_from_the_mean_eV": -0.1}]}, {"line": "O 1s", "atom": "O3", "which": "of the O at and around the defect, the one with the largest initial-state shift, which is on or near a site of its own, 2.4 Å from the nearest part of the defect", "neighbours_in_r²SCAN": "1 Zn at 1.89 Å and 2 In at 2.06 Å", "Bader_charge_in_r²SCAN_e": -1.26, "against": "the line of O on the same kind of site in the perfect crystal", "shift_eV": {"r²SCAN": -1.59, "HSE06": -1.64, "PBEsol": -1.52}, "shift_from_the_mean_line_of_all_its_sites_eV": {"r²SCAN": -1.82, "HSE06": -1.88, "PBEsol": -1.76}, "agreement_between_methods": "The three methods agree on the sign. They span 0.12 eV, or 8% of their mean size.", "parts_in_r²SCAN_eV": {"initial_state": -1.71, "screening": 0.12}, "alignment_and_images_included_in_r²SCAN_eV": -0.65, "reference_sites_in_r²SCAN": [{"share": 0.25, "neighbours": "2 Ga at 1.88 to 2.15 Å and 2 Zn at 1.97 to 1.98 Å", "Bader_charge_e": -1.3, "shift_from_the_mean_eV": 0.07}, {"share": 0.25, "neighbours": "2 Ga at 1.89 to 1.90 Å and 2 Zn at 1.99 to 2.34 Å", "Bader_charge_e": -1.3, "shift_from_the_mean_eV": 0.27}, {"is_this_atom's": true, "share": 0.25, "neighbours": "1 Zn at 1.98 Å and 3 In at 2.15 to 2.17 Å", "Bader_charge_e": -1.28, "shift_from_the_mean_eV": -0.24}, {"share": 0.25, "neighbours": "1 Ga at 1.94 Å and 3 In at 2.21 to 2.23 Å", "Bader_charge_e": -1.3, "shift_from_the_mean_eV": -0.1}]}, {"line": "In 3d", "atom": "In15", "which": "of the In at and around the defect, the one with the largest initial-state shift, which is on or near a site of its own, 3.2 Å from the nearest part of the defect", "neighbours_in_r²SCAN": "6 O at 2.06 to 2.32 Å", "Bader_charge_in_r²SCAN_e": 1.93, "against": "the line of In on the same kind of site in the perfect crystal", "shift_eV": {"r²SCAN": -0.97, "HSE06": -0.99, "PBEsol": -0.91}, "shift_from_the_mean_line_of_all_its_sites_eV": {"r²SCAN": -0.99, "HSE06": -1.01, "PBEsol": -0.93}, "agreement_between_methods": "The three methods agree on the sign. They span 0.08 eV, or 8% of their mean size.", "parts_in_r²SCAN_eV": {"initial_state": -0.97, "screening": 0.0}, "alignment_and_images_included_in_r²SCAN_eV": -0.63, "reference_sites_in_r²SCAN": [{"is_this_atom's": true, "share": 0.5, "neighbours": "6 O at 2.17 to 2.23 Å", "Bader_charge_e": 1.94, "shift_from_the_mean_eV": -0.03}, {"share": 0.5, "neighbours": "6 O at 2.15 to 2.21 Å", "Bader_charge_e": 1.94, "shift_from_the_mean_eV": 0.03}]}], "structure_in_r²SCAN": {"shape": "One H lies between the sites, with 1 O at 0.98 Å. A 6-fold site of In is empty, 1.18 Å from the H. The empty site of In is of kind 2 of 2, which has 6 O at 2.15 to 2.21 Å in the perfect crystal.", "largest_force_eV_per_Å": 0.03, "triplet_above_the_closed_shell_at_this_structure_and_k_point_eV": 2.56, "nearest_and_most_shifted_atoms": {"columns": "atom, x, y and z (Å from the defect's middle), Bader charge (e), and initial-state shift (eV; In 3d, O 1s and Zn 2p) from its own site in the perfect crystal, or for one of the defect's own atoms from its reference", "rows": ["H1 -0.402 -0.227 -0.369 +0.65 –", "O2 -1.207 -0.691 -0.677 -1.30 +0.41", "O3 2.231 1.279 1.469 -1.26 -1.71", "O4 0.405 2.310 -0.835 -1.29 -1.39", "O5 0.369 -1.870 1.560 -1.29 -1.32", "O6 2.214 -0.810 -0.844 -1.29 -1.40", "O7 -1.445 1.253 1.574 -1.29 -1.31", "Zn8 -1.230 -0.710 -2.709 +1.33 -0.29", "In9 -1.229 -2.635 0.423 +1.94 -0.52", "In10 -2.903 0.251 0.430 +1.94 -0.53", "O11 0.470 0.265 -2.935 -1.30 -0.51", "In12 2.001 -2.537 0.368 +1.94 -0.82", "In13 -1.196 2.993 0.377 +1.94 -0.82", "In14 2.026 3.013 0.370 +1.93 -0.97", "In15 3.632 0.242 0.362 +1.93 -0.97", "O16 0.338 0.196 3.687 -1.29 -0.57"]}, "primitive_cell_Å": ["6.6346 0.0248 0.0275", "-1.6479 2.8543 0.0000", "1.6985 0.9806 8.6074"], "supercell_matrix": [[-2, -3, 1], [0, 3, -1], [-1, -3, -1]], "nearest_image_Å": 13.2}, "run_times": ["r²SCAN relaxation in VASP, with core levels and a triplet's single point (168 atoms): 2,187 s on 16 vCPUs (AMD EPYC).", "r²SCAN relaxation of the perfect cell in VASP, with core levels (168 atoms): 1,183 s on 16 vCPUs (AMD EPYC).", "r²SCAN single point in VASP, and its Bader charges in critic2, 2 runs (168 atoms): 760 to 837 s each on 16 vCPUs (AMD EPYC, Intel Xeon).", "r²SCAN single points without a core hole and with each, in VASP, from a semilocal warm-up, 3 runs (168 atoms): 2,516 to 4,280 s each on 16 vCPUs (AMD EPYC).", "HSE06 single point without a core hole, in VASP, from a semilocal warm-up, 2 runs (168 atoms): 2,507 to 3,777 s each on 16 vCPUs (AMD EPYC).", "HSE06 single point with a core hole, in VASP, from a semilocal warm-up, 9 runs (168 atoms): 2,018 to 3,753 s each on 16 vCPUs (AMD EPYC, Intel Xeon).", "PBEsol single points without a core hole and with each, in VASP, from a semilocal warm-up, 3 runs (168 atoms): 609 to 3,202 s each on 16 vCPUs (AMD EPYC, Intel Xeon).", "PBEsol single point without a core hole, in VASP, from a semilocal warm-up (168 atoms): 293 s on 16 vCPUs (AMD EPYC)."]}